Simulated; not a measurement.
{"formula": "HgV2(P2O7)2", "space_group": "P-1", "property": "electric field gradients and quadrupole couplings", "method": {"name": "r²SCAN+U (U = 1 eV on V)", "program": "dft", "known_error": "These runs use the DFT code's usual PAW data, as the ground state did."}, "notes": ["The gradients are for atoms at rest. Vzz is the tensor's principal value of largest size. A coupling is the size of eQVzz/h, for the isotope's tabulated quadrupole moment Q (Stone, IAEA, INDC(NDS)-0833, 2021). A site's number counts its element's sites in the structure's order.", "Spin–orbit coupling is left out, which can move the gradients at and beside Hg. In our tests it moved some heavy elements' by next to nothing, and Bi's in Bi₂Se₃ by over half.", "We haven't compared a gradient at Hg with measurement, so the known error doesn't cover it.", "The gradients are those of the magnetic state, whose order, uneven filling of the orbitals or slight distortion can give a site a gradient or an asymmetry that the structure's symmetry forbids. Where it makes a site's atoms differ, the largest is given. An NQR line leaves out the hyperfine field of that order, which would split it.", "The remaining notes are on the crystal's structure and ground state.", "In our tests on oxides, the gap in r²SCAN with a U missed measured ones by 0.5 eV on average, and was about as often too wide as too narrow.", "r²SCAN+U can choose the wrong magnetic order, or give one to a crystal that really has none."], "caution": "The crystal's structure or ground state is in some doubt; see the notes after the results.", "values": {"sites": {"Hg": {"Vzz_1e21_V_per_m2": -47.3, "asymmetry": 0.45, "Vzz_axis": "towards a neighbouring O", "isotope": "201Hg", "quadrupole_coupling_size_MHz": 442, "highest_NQR_line_MHz": 228}, "V1": {"Vzz_1e21_V_per_m2": -9.26, "asymmetry": 0.44, "isotope": "51V", "quadrupole_coupling_size_MHz": 11.6, "highest_NQR_line_MHz": 2.45}, "V2": {"Vzz_1e21_V_per_m2": -4.51, "asymmetry": 0.55, "isotope": "51V", "quadrupole_coupling_size_MHz": 5.67, "highest_NQR_line_MHz": 1.18}, "P1": {"Vzz_1e21_V_per_m2": -5.43, "asymmetry": 0.66}, "P2": {"Vzz_1e21_V_per_m2": 6.35, "asymmetry": 0.35}, "O1": {"Vzz_1e21_V_per_m2": 8.93, "asymmetry": 0.24, "isotope": "17O", "quadrupole_coupling_size_MHz": 5.53, "highest_NQR_line_MHz": 1.64}, "O2": {"Vzz_1e21_V_per_m2": -12.1, "asymmetry": 0.64, "isotope": "17O", "quadrupole_coupling_size_MHz": 7.51, "highest_NQR_line_MHz": 2.11}, "O3": {"Vzz_1e21_V_per_m2": 8.62, "asymmetry": 0.35, "isotope": "17O", "quadrupole_coupling_size_MHz": 5.34, "highest_NQR_line_MHz": 1.56}, "O4": {"Vzz_1e21_V_per_m2": 13.1, "asymmetry": 0.44, "isotope": "17O", "quadrupole_coupling_size_MHz": 8.08, "highest_NQR_line_MHz": 2.34}, "O5": {"Vzz_1e21_V_per_m2": 9.41, "asymmetry": 0.19, "isotope": "17O", "quadrupole_coupling_size_MHz": 5.83, "highest_NQR_line_MHz": 1.73}, "O6": {"Vzz_1e21_V_per_m2": 9.4, "asymmetry": 0.07, "isotope": "17O", "quadrupole_coupling_size_MHz": 5.82, "highest_NQR_line_MHz": 1.74}, "O7": {"Vzz_1e21_V_per_m2": 8.44, "asymmetry": 0.39, "isotope": "17O", "quadrupole_coupling_size_MHz": 5.22, "highest_NQR_line_MHz": 1.52}}}, "structure": {"cell": {"a": 4.86, "b": 6.916, "c": 8.114, "alpha": 93.03, "beta": 93.28, "gamma": 106.1}, "sites": [["Hg", "1a", 0, 0, 0], ["V", "1b", 0, 0, 0.5], ["V", "1e", 0.5, 0.5, 0], ["P", "2i", 0.0286, 0.6406, 0.7577], ["P", "2i", 0.3804, 0.7576, 0.3071], ["O", "2i", 0.1234, 0.8188, 0.6589], ["O", "2i", 0.1332, 0.3034, 0.0901], ["O", "2i", 0.1737, 0.8873, 0.3108], ["O", "2i", 0.2071, 0.5317, 0.3479], ["O", "2i", 0.2673, 0.5569, 0.8169], ["O", "2i", 0.3747, 0.1918, 0.5623], ["O", "2i", 0.4702, 0.742, 0.1293]], "relaxed_in": "r²SCAN+U (U = 1 eV on V)", "starting_structure": "a measured one from the Crystallography Open Database"}, "ground_state": {"method": "r²SCAN+U", "program": "dft", "energy_above_hull_meV_per_atom": 0, "magnetic_order": "ferromagnetic", "kind_of_order_is_decided_in_this_method": false}, "notes_on_the_results": {"notes": ["The remaining notes are on the crystal's structure and ground state.", "The magnetic order is undecided, since the lowest states are too close to rank with confidence.", "The gap depends on the order: in r²SCAN+U and on the same k-points, another state, with opposed spins and no net moment, has a gap that is 0.11 eV wider.", "The electrons with a U may settle in several states, and this is the lowest that a search found in this cell."]}, "run_times": {"this_property": ["r²SCAN+U single point with electric field gradients (21 atoms, 192 k-points, spin-polarised): 48 s on 16 vCPUs (Intel Xeon)."]}}